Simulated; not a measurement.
{"formula": "KTlCdCl4", "space_group": "P2_1/m", "property": "orbital make-up of the electronic states", "method": {"name": "r²SCAN+rVV10, with Löwdin's projections of the states", "program": "our DFT code", "known_error": "In our tests on 61 crystals, our DFT code and VASP agreed within 0.05 eV on a centre and 1 point on a share nine times in ten, but another choice of orbitals often changes a share by 10 to 60% of itself, and typically moves a centre by 0.1 eV, or by 0.3 for an early metal's d and 0.7 for a metal's p."}, "notes": ["Our DFT code projects the states on free atoms' orbitals, made orthogonal by Löwdin's method, and our own script averages over energy, so counts and shares are approximate.", "A shell's centre is the mean energy of the middle 80% of its filled states, over all its element's atoms, and its marks are the means around their 10% and 90% points. Its count includes its share of the bonds, so a formally empty shell has one too.", "In our tests against measurement (in arXiv:1505.05245 and arXiv:2007.11150), r²SCAN put the d states of Zn and Cd 1.6 to 3.2 eV too high.", "Energies are from the valence-band top, and states are counted down to −17 eV. A shell may have gaps between its marks, so its centre is a mean and needn't be a level. Weight in a distant band can pull a mark far out, and the centre too.", "The shares of the highest filled and the lowest empty state are means over any states that are degenerate with them. Those within 0.3 eV can differ, since a flatter band nearby can outweigh that state.", "These states are calculated without spin–orbit coupling, which would split Tl 6p.", "The remaining notes are on the crystal's structure and ground state.", "Without spin–orbit coupling, the gap in r²SCAN+rVV10 of a halide of Tl or Pb is typically about 10% too narrow.", "With spin–orbit coupling a gap in r²SCAN+rVV10 is usually too narrow, so it needn't be nearer the real one than the gap without."], "caution": "Some of these results are doubtful; see the notes after them.", "values": {"filled_shells": {"K 3p": {"electrons_per_atom": 6.0, "centre_eV": -11.64, "lower_mark_eV": -11.7, "upper_mark_eV": -11.6}, "Tl 6s": {"electrons_per_atom": 2.0, "centre_eV": -2.72, "lower_mark_eV": -4.0, "upper_mark_eV": -0.2}, "Tl 6p": {"electrons_per_atom": 0.7, "centre_eV": null, "lower_mark_eV": null, "upper_mark_eV": -1.3}, "Cd 4d": {"electrons_per_atom": 10.0, "centre_eV": -6.85, "lower_mark_eV": -6.9, "upper_mark_eV": -6.2}, "Cl 3p": {"electrons_per_atom": 5.6, "centre_eV": -1.39, "lower_mark_eV": -3.0, "upper_mark_eV": -0.6}}, "shares_within_0.3_eV_of_the_valence_band_top_percent": {"Cl 3p": 70, "Tl 6s": 26, "Cd 4d": 2, "the rest": 2}, "shares_within_0.3_eV_of_the_conduction_band_bottom_percent": {"Tl 6p": 33, "Cl 3p": 15, "Tl 6s": 1, "the rest": 51}, "shares_of_the_highest_filled_state_percent": {"Cl 3p": 69, "Tl 6s": 28, "Cd 4d": 2, "the rest": 1}, "shares_of_the_lowest_empty_state_percent": {"Tl 6p": 32, "Cl 3p": 14, "the rest": 54}}, "structure": {"cell": {"a": 7.319, "b": 7.016, "c": 8.579, "beta": 108.19}, "sites": [["K", "2e", 0.2231, 0.25, 0.0636], ["Tl", "2e", 0.2512, 0.25, 0.5584], ["Cd", "2e", 0.7614, 0.25, 0.1967], ["Cl", "2e", 0.5594, 0.25, 0.9074], ["Cl", "2e", 0.5748, 0.25, 0.388], ["Cl", "4f", -0.0022, 0.01, 0.7505]], "relaxed_in": "r²SCAN+rVV10", "starting_structure": "a calculated one from the Alexandria database"}, "ground_state": {"method": "r²SCAN+rVV10", "program": "our DFT code", "energy_above_hull_meV_per_atom": 75, "magnetic_order": "none"}, "notes_on_the_results": {"notes": ["Part of Tl 6p lies far down, among the s bands, which pull its lower mark down to −13.9 eV, and can pull its centre too, which comes out at −4.54 eV, so neither is given as a value.", "The highest energy at which K 3p holds most of the states is −11.57 eV, and the next band begins 2.25 eV above that.", "The rest of the states lies in shells that aren't named, such as most elements' outer s, or in no orbital, as between the atoms. At the conduction-band bottom it is so large that the named shells are a poor description. Most metals' empty p shells aren't projected on, so their neighbours' counts and shares take in part of that weight."]}, "run_times": {"this_property": ["Our DFT code, r²SCAN+rVV10 single point with density of states (14 atoms, 48 k-points, 448-point k-mesh for the density of states): 62 s on 16 vCPUs (Intel Xeon)."]}}